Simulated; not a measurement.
{"formula": "NaPb2GaBr6", "space_group": "R3", "property": "spin–orbit splittings at the band edges", "method": {"name": "r²SCAN with spin–orbit coupling", "program": "dft", "known_error": "In our tests on 11 semiconductors with no atom heavier than tellurium, r²SCAN's split-off energies were typically 5% under the measured ones (in Carrier and Wei, arXiv:cond-mat/0403409), while its gaps are usually too narrow, and its spin splittings have had only one test against measurement (Sakano et al., arXiv:1205.3005)."}, "notes": ["The bands, and so the gap, were made self-consistent with spin–orbit coupling, with no atom moved.", "Coordinates of k are in the reciprocal axes of the conventional cell.", "The remaining notes are on the crystal's structure and ground state.", "Without spin–orbit coupling, the gap in r²SCAN+rVV10 of a halide of Tl or Pb is typically about 10% too narrow.", "With spin–orbit coupling a gap in r²SCAN+rVV10 is usually too narrow, so it needn't be nearer the real one than the gap without."], "caution": "Some of these results are doubtful; see the notes after them.", "values": {"r²SCAN_gap_without_the_coupling_eV": 2.8, "r²SCAN_gap_with_the_coupling_eV": 1.82, "valence_top_at": "zone-boundary point k = (0, 0, 1.5)", "conduction_bottom_at": "near k = (0.04, 0.04, 0)", "valence_spin_splitting_meV": 0, "valence_spin_splitting_coefficient_α_eV_Å": 0.08, "conduction_spin_splitting_meV": 150, "conduction_spin_splitting_coefficient_α_eV_Å": 1.1}, "structure": {"cell": {"a": 7.566, "c": 20.517}, "sites": [["Na", "3a", 0, 0, 0], ["Pb", "3a", 0, 0, 0.1941], ["Pb", "3a", 0, 0, 0.6896], ["Ga", "3a", 0, 0, 0.4954], ["Br", "9b", 0.0097, 0.3199, 0.5977], ["Br", "9b", 0.037, 0.6747, 0.762]], "relaxed_in": "r²SCAN+rVV10", "starting_structure": "a calculated one from the Alexandria database"}, "ground_state": {"method": "r²SCAN+rVV10", "program": "dft", "energy_above_hull_meV_per_atom": 82, "magnetic_order": "none"}, "notes_on_the_results": {"notes": ["r²SCAN's gap with the coupling, 1.82 eV, is well under HSE06's, 3.17, which can make the spin splittings many times too large.", "Without the coupling, neither edge is a threefold level that lies clear of the other bands, so no split-off energy is given.", "Spins at the valence edge: the band's two branches lie within 1 meV of each other. Near the zone-boundary point k = (0, 0, 1.5) they part by 2αk, with a linear coefficient α of 0.08 eV Å across [0 0 1] and next to nothing along it. The spins point towards the point or away from it, in a radial pattern, one way where k lies along [0 0 1] and the other way where it lies across that. Their component along any one axis makes up at most 49% of their squared length, with each direction of k weighted by its splitting squared. Rashba's pattern makes up 4% of the spins' squared length, with the same weights.", "Spins at the conduction edge: the band's two branches lie 148 meV apart. The edge lies 0.069 Å⁻¹ from Γ, where time reversal makes them meet, and 44 meV lower than the band there. Near Γ they part by 2αk, with a linear coefficient α of 1.12 eV Å across [0 0 1] and 0.42 along it. The spins mix Rashba's pattern with a radial one. Their component along any one axis makes up at most 36% of their squared length, with each direction of k weighted by its splitting squared. Rashba's pattern makes up 71% of the spins' squared length, with the same weights."]}, "run_times": {"this_property": ["r²SCAN single point, 2 runs (10 atoms): 14 s (3×3×3 k-mesh) and 26 s (5×5×5 k-mesh) on 4 vCPUs (Intel Xeon).", "r²SCAN single point with band energies, 4 runs (10 atoms, 3×3×3 k-mesh): from 16 s (bands at 15 k-points) to 47 s (bands at 45 k-points) on 4 vCPUs (Intel Xeon), summing to 2.2 min.", "r²SCAN+SOC single point with band energies (10 atoms, 3×3×3 k-mesh, with a search for the band edges over many further k-points): 19 s on 16 vCPUs (AMD EPYC).", "Together these used 16 vCPU-minutes."]}}